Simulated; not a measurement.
{"formula": "Fe13Si2", "space_group": "P-1", "property": "Bader charges", "method": {"name": "r²SCAN, with Bader's analysis of the density", "program": "our DFT code", "known_error": "In our tests on over 100 crystals, our DFT code's and VASP's mean charges of an element differed by 0.01 e in the median, and by about 0.3 e at most, in perchlorates, where our DFT code's match a calculation with all the electrons."}, "notes": ["Sites are numbered by element in the order of the structure's list, and are given only where an element's atoms differ by 0.05 e or more.", "A Bader charge is not an oxidation state: in a salt it's usually smaller, and in an alloy it also counts how the atoms share the space.", "Our own script averages the atoms' charges, and gives any maximum of the density on a bond between two like atoms of a non-metal or metalloid to those atoms.", "Electrons between the atoms, as in an electride, count as an atom's unless the density has a maximum there.", "The remaining notes are on the crystal's structure and ground state.", "r²SCAN puts the magnetic metals Cr, Fe and Co too low in energy beside many of their compounds, so one that has been made can seem unstable, most of all where that element is among its competing phases.", "r²SCAN can give a metal moments that are too large, or that the real one lacks, and can choose the wrong order."], "values": {"mean_charges_e": {"Fe": 0.05, "Si": -0.31}, "charges_of_unlike_sites_e": {"Fe1": 0.02, "Fe2": 0.06, "Fe3": 0.05, "Fe4": 0.07, "Fe5": 0.03, "Fe6": 0.04, "Fe7": 0.06}, "mean_basin_volumes_Å3": {"Fe": 11.2, "Si": 13.6}}, "structure": {"cell": {"a": 4.688, "b": 6.233, "c": 6.955, "alpha": 111.25, "beta": 104.33, "gamma": 102.17}, "sites": [["Fe", "1a", 0, 0, 0], ["Fe", "2i", 0.0657, 0.4617, 0.333], ["Fe", "2i", 0.1209, 0.9352, 0.6661], ["Fe", "2i", 0.2023, 0.3986, 0.0021], ["Fe", "2i", 0.2675, 0.8597, 0.3366], ["Fe", "2i", 0.335, 0.3404, 0.6668], ["Fe", "2i", 0.4011, 0.8033, 0.0059], ["Si", "2i", 0.4708, 0.2501, 0.3273]], "relaxed_in": "r²SCAN", "starting_structure": "a calculated one from the Alexandria database"}, "ground_state": {"method": "r²SCAN", "program": "our DFT code", "energy_above_hull_meV_per_atom": 9, "magnetic_order": "ferromagnetic"}, "notes_on_the_results": {"notes": ["The remaining notes are on the crystal's structure and ground state.", "The crystal lies 9 meV per atom above another structure of this formula, one built by analogy with a form of Fe₁₃Co₂, in space group C2/m."]}, "run_times": {"this_property": ["Our DFT code, r²SCAN single point with Bader charges (15 atoms, 539 k-points, spin-polarised): 2.3 min on 16 vCPUs (AMD EPYC)."]}}